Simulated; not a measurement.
{"formula": "Ce3Ni2Si8", "space_group": "Cmmm", "property": "magnetic ordering temperature, exchange couplings and magnons", "method": {"name": "r²SCAN linear response, with a classical Monte Carlo", "program": "The DFT code and UppASD 6.0.2"}, "notes": ["The spins are turned slightly, with all the electrons free to relax, and the energy is mapped on E = −Σ J e·e over pairs of unit vectors, so a positive J favours parallel spins.", "The response is on a k-mesh of 288 points, with 272 empty bands and a smearing of 0.1 eV.", "The Curie–Weiss temperature is much rougher than an ordering temperature, and can have the wrong sign where couplings compete.", "An element's sites are numbered as they come in the structure.", "The remaining notes are on the crystal's structure and ground state.", "r²SCAN leaves the 4f electron of trivalent Ce at the Fermi level, which can make an insulator a metal. A partly filled 4f shell has several states in r²SCAN, and a calculation can end in one that is up to 0.1 eV per atom above the lowest.", "r²SCAN can give a metal moments that are too large, or that the real one lacks, and can choose the wrong order."], "caution": "Some of these results are doubtful; see the notes after them.", "structure": {"cell": {"a": 4.16, "b": 25.699, "c": 4.246}, "sites": [["Ce", "2a", 0, 0, 0], ["Ce", "4j", 0, 0.3134, 0.5], ["Ni", "4i", 0, 0.1321, 0], ["Si", "4i", 0, 0.2237, 0], ["Si", "4i", 0, 0.4053, 0], ["Si", "4j", 0, 0.0957, 0.5], ["Si", "4j", 0, 0.4539, 0.5]], "relaxed_in": "r²SCAN", "starting_structure": "a measured one from the Crystallography Open Database"}, "values": {"neel_temperature_K": null}, "ground_state": {"method": "r²SCAN", "program": "dft", "energy_above_hull_meV_per_atom": 55, "magnetic_order": "antiferromagnetic"}, "notes_on_the_results": {"notes": ["Because of the f moments of Ce, none of the figures below is given as a value.", "In this calculation it is a metal. Its spins are Ce1 0.73 and Ce2 0.97 μB, with what they induce around them. Spin–orbit coupling is left out, and the functional describes the f moments of Ce badly, so what follows may be far from the truth.", "The chief couplings in meV, each with the first atom's number of such neighbours and how their spins lie: Ce2–Ce2 −2.15 (2 at 3.87 Å, parallel), −1.25 (2 at 4.16 Å, parallel); Ce1–Ce1 −1.28 (2 at 4.16 Å, parallel), −2.34 (2 at 4.25 Å, opposed), −2.78 (4 at 5.94 Å, opposed); Ce1–Ce2 +0.45 (4 at 5.64 Å, parallel), +0.32 (4 at 5.64 Å, opposed). They are chosen by strength, number and nearness, and the strongest left out is Ce2–Ce2 −0.77 (2 at 7.04 Å, parallel).", "All of one atom's couplings add up to: Ce1 +14.0, Ce2 −12.2 meV. In such a sum each counts as positive where it favours this order. The model fades them out between 7 and 14 Å, and each sum is of the faded ones, though the chief couplings are given whole. Couplings that aren't listed change these sums markedly. Pairs that the crystal's symmetry relates have different couplings in this order, which no Heisenberg model on a rigid lattice would give. The couplings are therefore averaged, and then add up to: Ce1 +13.2, Ce2 −12.6 meV. In the model, parallel spins lie 2.6 meV per spin above this order, with the structure held.", "Cooled in UppASD, the model ends in a spiral or canted state, 5.7 meV per spin below this order. In that state the Ce2–Ce2 pairs at 3.87 Å that are parallel in this order have a mean cosine of −1.00, and the Ce2–Ce2 pairs at 5.94 Å that are opposed in this order have a mean cosine of +1.00. That is for the averaged couplings. With those that were calculated, a small turn lowers this order's energy markedly, so a canted state or another order may lie lower.", "In a classical Monte Carlo (UppASD) the cooled state orders at 8.3 K, against 51 K in mean field. That state isn't the collinear order that was calculated. Couplings from small turns may not hold so far from the calculated order, so they suggest only that turning some spins would lower it. In one direction its order has next to no stiffness, since its layers or chains are hardly coupled or since couplings cancel, and a lone layer or chain of such spins never quite orders. So the Monte Carlo's figure is only an estimate: the temperature at which the order spreads across the finite sample that was simulated, or across one of its layers. Whether and where the real crystal orders would depend on its anisotropy and on quantum fluctuations, which are left out. The Curie–Weiss temperature is −30 K."]}, "run_times": {"this_property": ["r²SCAN single point (26 atoms, 40 k-points, spin-polarised, light settings): 4.5 min on 16 vCPUs (AMD EPYC).", "r²SCAN single point with exchange couplings (26 atoms, 288 k-points, spin-polarised): 83 min on 32 vCPUs (AMD EPYC).", "UppASD, classical Heisenberg Monte Carlo temperature scan with the model's ground state (6 spins and 486 couplings per cell, supercells of some thousands of spins): 5.0 min on 16 vCPUs (AMD EPYC).", "Together these used 47 vCPU-hours."]}}